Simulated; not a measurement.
{"formula": "C2H8NO6P", "space_group": "P2_1/c", "property": "effective masses", "method": {"name": "r²SCAN+rVV10 without spin–orbit coupling or phonons, as the bare bands' conductivity masses, averaged over each edge's carriers at 300 K", "program": "The DFT code and BoltzTraP2 26.3.1"}, "notes": ["A carrier's mass is the harmonic mean over directions.", "The distance to the next band is the least at one k-point, among the states within 0.1 eV of the edge.", "A density-of-states mass gives the effective density of states at 300 K, and can lie under the conductivity mass where a band isn't parabolic.", "Values are capped at 50 mₑ. A heavier mass is only rough, and the interpolation's noise can make it far too light.", "Coordinates of k are in the reciprocal axes of the conventional cell.", "The remaining notes are on the crystal's structure and ground state.", "In a crystal of molecules, the gap in r²SCAN+rVV10 was typically 35 to 45% narrower than by G₀W₀ in our tests."], "values": {"electron_mass_mₑ": 39, "electron_masses_by_direction_mₑ": {"along b": 27, "at 15° from the normal to the ab plane": 39, "at 15° from a": "over 50"}, "electron_density_of_states_mass_mₑ": 20, "effective_density_of_conduction_states_at_300_K_per_cm3": 2.3e+21, "conduction_bottom_at": "near k = (0.42, 0, −0.25)", "distance_to_the_next_conduction_band_eV": 0.0, "hole_mass_mₑ": 13, "hole_masses_by_direction_mₑ": {"at 3° from c": 6.4, "along b": 19, "at 3° from the normal to the bc plane": 38}, "hole_density_of_states_mass_mₑ": 10, "effective_density_of_valence_states_at_300_K_per_cm3": 8.1e+20, "valence_top_at": "zone-boundary point k = (0.5, 0, 0)", "distance_to_the_next_valence_band_eV": 0.0}, "structure": {"cell": {"a": 4.45, "b": 19.75, "c": 7.822, "beta": 109.32}, "sites": [["C", "4e", 0.0214, 0.1025, 0.1329], ["C", "4e", 0.0234, 0.0544, 0.2831], ["H", "4e", 0.114, 0.1028, 0.9107], ["H", "4e", 0.1389, 0.5131, 0.2798], ["H", "4e", 0.2501, 0.7047, 0.225], ["H", "4e", 0.2244, 0.7274, 0.5925], ["H", "4e", 0.262, 0.0331, 0.3439], ["H", "4e", 0.3497, 0.595, 0.821], ["H", "4e", 0.5105, 0.715, 0.1098], ["H", "4e", 0.4729, 0.2345, 0.7107], ["P", "4e", 0.1527, 0.1234, 0.5836], ["O", "4e", 0.0291, 0.632, 0.785], ["O", "4e", 0.0907, 0.9162, 0.5842], ["O", "4e", 0.1056, 0.6583, 0.3907], ["O", "4e", 0.1649, 0.0758, 0.0273], ["O", "4e", 0.2627, 0.1878, 0.5218], ["O", "4e", 0.4378, 0.0732, 0.6654], ["N", "4e", 0.378, 0.7392, 0.1785]], "relaxed_in": "r²SCAN+rVV10", "starting_structure": "a measured one from the Crystallography Open Database"}, "ground_state": {"method": "r²SCAN+rVV10", "program": "dft", "energy_above_hull_meV_per_atom": 79, "magnetic_order": "none"}, "notes_on_the_results": {"notes": ["The conduction band comes within 0.02 eV of its bottom at the zone-boundary point k = (0.5, 0, 0) too.", "Electrons, whose edge lies at a point near k = (0.42, 0, −0.25): 27.1 mₑ along b, 38.8 at 15° from the normal to the ab plane and 70 at 15° from a, with a harmonic mean of 39.0. Their band comes within 0.02 eV of that edge at the zone-boundary point k = (0.5, 0, 0), where the gap counts as direct. Their density-of-states mass, with all bands and valleys, is 20.1 mₑ. At the edge's own wavevector, the next band lies 0.03 eV higher. Among the states within 0.1 eV of the edge, that vertical distance falls to zero."], "on_the_method": {"known_error": "We have no test on crystals of molecules or on bands as narrow as its electrons' and holes', whose masses depend strongly on the functional, and whose real carriers often hop as small polarons."}}, "run_times": {"this_property": ["r²SCAN+rVV10 single point with band energies, 6 runs (72 atoms, 18 k-points): from 18 s (bands at 1 k-point) to 3.2 min (bands at 320 k-points) on 16 vCPUs, summing to 6.7 min.", "BoltzTraP2, band interpolation and Boltzmann transport (72 atoms, 12 bands, 195 irreducible k-points): 6 s on 4 vCPUs (AMD EPYC).", "Together these used 1.8 vCPU-hours."]}}